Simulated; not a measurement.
{"formula": "Sm5Ga3", "space_group": "P4/ncc", "property": "Bader charges", "method": {"name": "r²SCAN, with Bader's analysis of the density", "program": "our DFT code", "known_error": "In our tests on ten compounds of lanthanides with 4f in the core, our DFT code's charge on the lanthanide was 0.03 to 0.08 e higher than VASP's, and no other element's differed by more."}, "notes": ["Sites are numbered by element in the order of the structure's list, and are given only where an element's atoms differ by 0.05 e or more.", "A Bader charge is not an oxidation state: in a salt it's usually smaller, and in an alloy it also counts how the atoms share the space.", "Our own script averages the atoms' charges, and gives any maximum of the density on a bond between two like atoms of a non-metal or metalloid to those atoms.", "Electrons between the atoms, as in an electride, count as an atom's unless the density has a maximum there.", "The remaining notes are on the crystal's structure and ground state.", "Sm is calculated as trivalent, with its 4f electrons held in the core, so their moment and levels are left out. Its PAW file is pslibrary's, regenerated with an added f projector that was set by agreement with VASP."], "caution": "The crystal's structure or ground state is in some doubt; see the notes after the results.", "values": {"mean_charges_e": {"Sm": 1.1, "Ga": -1.83}, "charges_of_unlike_sites_e": {"Sm1": 1.14, "Sm2": 1.09, "Ga1": -2.13, "Ga2": -1.68}, "mean_basin_volumes_Å3": {"Sm": 24.3, "Ga": 32.0}}, "structure": {"origin_choice": 2, "cell": {"a": 7.769, "c": 14.394}, "sites": [["Sm", "4c", 0.25, 0.25, 0.2208], ["Sm", "16g", 0.0649, 0.5922, 0.1037], ["Ga", "4c", 0.25, 0.25, 0.0059], ["Ga", "8f", 0.1305, 0.8695, 0.25]], "relaxed_in": "r²SCAN", "starting_structure": "a measured one from the Crystallography Open Database"}, "ground_state": {"method": "r²SCAN", "program": "our DFT code", "energy_above_hull_meV_per_atom": 1, "magnetic_order_without_4f_moments": "ferromagnetic", "kind_of_order_is_decided_in_this_method": false}, "notes_on_the_results": {"notes": ["The remaining notes are on the crystal's structure and ground state.", "The magnetic order is undecided, since a rougher run with opposed spins, which are slight within the atomic spheres, ended near or below parallel spins and wasn't followed up. DFT often gives a metal weak moments, outside its 4f shells, that the real one lacks, so this one's may not be real. In the real crystal, ordered 4f spins can induce such weak moments, and set their order."]}, "run_times": {"this_property": ["Our DFT code, r²SCAN single point with Bader charges (32 atoms, 100 k-points, spin-polarised): 2.8 min on 16 vCPUs (AMD EPYC)."]}}